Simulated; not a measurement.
{"formula": "Mg2Hg2OF6", "space_group": "Fd-3m", "property": "relaxed structure and formation energy", "method": {"name": "r²SCAN", "program": "dft", "known_error": "On oxides and halides in our tests, it missed measured formation enthalpies by 0.07 eV per atom and volumes by 1% on average. Its competing phases and elements may have used any of our builds. Put on one zero, their energies agreed within 0.13 meV per atom in nine of ten, but about one magnetic run in fifty ended in another state."}, "notes": ["A learned potential took the relaxation's first steps, and DFT finished it. No distortion of lower symmetry was looked for, except any that an order of spins or orbitals brings, so the crystal may be unstable against one.", "The values with spin–orbit coupling rest on a further run, with no atom moved. All the others leave it out.", "The hull is built from a list of measured and predicted phases of these elements, in the same method. Most of those were relaxed by a learned potential and then loosely by DFT, which in a few left the potential's cell as it was.", "Our list of phases has no other structure of this formula, so none was compared.", "The gap of a halide in r²SCAN is typically 25 to 35% too narrow, by our tests.", "With spin–orbit coupling a gap in r²SCAN is usually too narrow, so it needn't be nearer the real one than the gap without."], "values": {"formation_energy_eV_per_atom": -2.653, "energy_above_hull_meV_per_atom": 0, "cohesive_energy_eV_per_atom": 3.79, "band_gap_eV": 1.71, "gap_is_direct": false, "least_direct_gap_eV": 1.79, "density_g_per_cm3": 7.03, "volume_Å3_per_atom": 12.45, "magnetic_order": "none", "formation_energy_with_spin_orbit_eV_per_atom": -2.644, "band_gap_with_spin_orbit_eV": 1.52, "least_direct_gap_with_spin_orbit_eV": 1.52, "dimensions_of_bonding": 3, "is_polar": false, "nearest_neighbours_Å": {"Mg–F": 1.96, "Hg–O": 2.23}, "neighbours": {"Mg": "6 F at 1.96 Å [MgF₆ octahedron, angles 87 to 93°]", "Hg": "2 O at 2.23 Å (180° apart) and 6 F at 2.60 Å", "O": "4 Hg at 2.23 Å", "F": "2 Mg at 1.96 Å (136° apart) and 2 Hg at 2.60 Å"}, "shortest_distances_of_other_pairs_Å": {"Mg–Mg": 3.64, "Mg–Hg": 3.64, "Hg–Hg": 3.64}, "lowest_mixture_of_other_formulas": [{"formula": "MgF2", "space_group": "P4_2/mnm", "share_of_atoms": 0.545, "formation_energy_eV_per_atom": -3.835, "structure_is_from": "the Materials Project"}, {"formula": "Hg2OF2", "space_group": "Cmcm", "share_of_atoms": 0.455, "formation_energy_eV_per_atom": -1.152, "structure_is_from": "our own calculations"}], "energy_above_that_mixture_meV_per_atom": -38}, "structure": {"origin_choice": 2, "cell": {"a": 10.309}, "sites": [["Mg", "16c", 0, 0, 0], ["Hg", "16d", 0.5, 0.5, 0.5], ["O", "8b", 0.375, 0.375, 0.375], ["F", "48f", 0.3207, 0.125, 0.125]], "relaxed_in": "r²SCAN", "before_relaxation": {"source": "a guess, made by putting other elements into another crystal's structure, and relaxing or resizing it with learned potentials", "space_group": "Fd-3m", "origin_choice": 2, "cell": {"a": 10.309}, "sites": [["Mg", "16c", 0, 0, 0], ["Hg", "16d", 0.5, 0.5, 0.5], ["O", "8b", 0.375, 0.375, 0.375], ["F", "48f", 0.3208, 0.125, 0.125]]}}, "notes_on_the_results": {"notes": ["Through its 6 F, Mg shares edges with 6 Hg, and corners with 6 Mg (Mg–F–Mg 136°). Through its 2 O and 6 F, Hg shares edges with 6 Mg and 6 Hg.", "The formation energy is relative to hcp Mg, solid Hg, O₂ molecules and F₂ molecules.", "The relaxed crystal is itself among the listed phases, one built by analogy with a form of Hg₂Zn₂OF₆.", "No moments survive from a start with parallel spins.", "The band gap is indirect, from a point near k = (0.44, 0.44, 0.02) to Γ. The least direct gap lies at Γ. Here k is in the reciprocal axes of the conventional cell."]}, "run_times": {"relaxation_and_ground_state": ["The learned potential PET-MAD, first guess at the structure, which DFT may not use (22 atoms): 11 s on 4 vCPUs (AMD EPYC).", "r²SCAN single point, 3 runs (22 atoms): from 9 s (3×3×3 k-mesh) to 25 s (4×4×4 k-mesh, spin-polarised) on 4 vCPUs (Intel Xeon), summing to 52 s.", "r²SCAN relaxation (22 atoms, 4×4×4 k-mesh, 3 steps): 16 s on 4 vCPUs (Intel Xeon).", "r²SCAN single point with band energies, 3 runs (22 atoms, 4×4×4 k-mesh): from 15 s (bands at 11 k-points) to 22 s (bands at 21 k-points) on 4 vCPUs (Intel Xeon), summing to 54 s.", "r²SCAN+SOC single point with band energies, 2 runs (22 atoms, 3×3×3 k-mesh): 8 s (bands at 9 k-points) and 11 s (with a search for the band edges over many further k-points) on 16 vCPUs (Intel Xeon).", "Together these used 14 vCPU-minutes."]}}